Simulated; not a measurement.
{"material": "amorphous SiO₂/largely crystalline HfO₂ with an oxide layer of 75% Al and 25% Sn", "family": "dipole layers between amorphous silica and largely crystalline hafnia", "design": {"dopant": "Sn", "codopant": "Al", "share": 75}, "added_cations_1e14_per_cm2": {"Al": 5.44, "Sn": 1.81}, "method": "Learned potentials made this structure. NEP89 quenched the two films, and PET-MAD relaxed them, and then, with every mass set to 25 u, melted the middle of the stack at 5000 K, held it at 3200 K for 4.5 ps, cooled it to 1400 K in 9 ps and then to 100 K, and relaxed it. r²SCAN at 500 eV (PAW, Γ point, dipole correction) then relaxed it for up to 12 steps, towards 0.12 eV/Å. Atoms tagged 0 stayed where the potentials put them, and those tagged 2 moved as one body. The undoped stacks' and crystalline oxides' values were calculated beforehand in the DFT code, with the same PAW files. A threshold shift is the vacuum step of a blank, which is the same stack with a layer of HfO₂, less this stack's.", "check_against_measurements": "This method missed its check: for six elements, differences between mean shifts were 0.32 V off, where 0.25 was allowed and predicting no change gives 0.44. That supports a large change's direction, and not its size. The other quantities are unchecked. Measured with Al alone, in other stacks: +40 mV for each 10¹⁴/cm² (Suarez-Segovia et al., IEEE Electron Device Letters), and +0.12 V for 0.56 nm of its oxide (Zheng et al., IEEE Transactions on Electron Devices, 2022). No measured shift was compared for Sn.", "limits": "There is no silicon channel, gate metal or fixed charge, and the layer was put at the interface by hand. The potentials have no explicit long-range electrostatics. PET-MAD's energies favour large dipoles more than r²SCAN's do, so it probably exaggerates differences between layers. The slab's free faces can set its gap. The melt's height is fixed by an assumed volume for each oxide, which the added thickness mostly repeats.", "note": "This is one small glass. Its step scatters from glass to glass by 0.6 to 1.2 V, depending on the layer, so only the mean of many is a prediction. A state's shares are as the DFT code divides it among the atoms, and another division would give other shares.", "zero_of_the_shifts": "The blank only adds HfO₂ to HfO₂, which should shift nothing, yet its vacuum step lies 0.26 ± 0.05 V from that of the stack with no layer, for an unknown cause. So the zero of these shifts is unsure by about that much, and those from the blank were mostly more negative than the measured ones. This layer's mean shift is negative from the blank and positive from the stack with no layer, so the calculation doesn't show which way it moves a threshold.", "threshold_shift_of_all_cells_V": {"mean": -0.05, "standard_error": 0.076, "cells": 117, "mean_from_the_stack_with_no_layer": 0.253}, "r2SCAN": {"vacuum_step_hafnia_less_silica_eV": -0.281, "slab_gap_eV": 2.399, "highest_filled_state_shares": {"O": 0.95, "Si": 0.01, "Hf": 0.03, "Al": 0.01, "Sn": 0.0}, "lowest_empty_state_shares": {"O": 0.55, "Si": 0.08, "Hf": 0.0, "Al": 0.0, "Sn": 0.37}, "threshold_shift_V": -0.985, "largest_force_left_eV_per_angstrom": 0.572, "dopants": {"Al": {"effective_coordination_number": 4.37, "oxygen_bond_angstrom": 1.815, "share_of_its_oxygens_on_Si": 0.41, "share_of_its_oxygens_on_Hf": 0.59}, "Sn": {"effective_coordination_number": 4.52, "oxygen_bond_angstrom": 2.006, "share_of_its_oxygens_on_Si": 0.89, "share_of_its_oxygens_on_Hf": 0.22}}, "Si_O_Si_bridges": 39, "oxygens_on_one_Si": 18, "O_O_bonds": 0}, "structure_from_the_learned_potentials": {"cell_angstrom": [10.5, 10.5, 29.0], "elements": "O O Si O O O O O O Si Si O Si Si Si O O O Si O O O Si O O O Si Si O O Si O O O Si O Si O O Si O O O O O Si O Si O Si Si O O Si Si Si O O O O O Si O O O O Si Si O O O O Hf O O Hf Hf O O Hf O O O Hf O O O O O O O O O Hf O O O Hf Hf O O Hf O Hf O O Hf O Hf O Hf O O O Hf O Hf Hf O O O O O Hf Hf O Hf Hf Hf Hf O O O O O O Hf O O O O Hf O O Al O O O O Sn Al O Al O O Sn O O O O Al O O Al Al", "tags": "011110111000001011111011111000010110111000100010011000110110111011010101211221211111222112112222112221111222212121111222221121121111112211222222111111111111111111111", "positions_angstrom": [[4.499, 5.243, 8.233], [2.247, 2.673, 9.506], [7.724, 5.761, 10.223], [9.069, 0.568, 15.917], [6.498, 9.561, 11.27], [5.368, 9.921, 8.063], [5.373, 7.032, 12.744], [0.01, 1.274, 11.921], [9.638, 7.888, 15.857], [0.792, 3.009, 8.884], [7.914, 2.068, 6.609], [8.447, 5.785, 8.742], [2.76, 0.124, 5.869], [0.438, 2.083, 6.099], [8.814, 7.9, 12.39], [2.792, 8.955, 5.455], [0.944, 6.016, 14.864], [9.397, 9.344, 11.934], [9.922, 6.724, 14.758], [2.117, 10.16, 19.847], [1.456, 9.832, 11.497], [0.823, 3.657, 5.714], [2.945, 10.364, 11.3], [5.915, 1.202, 10.03], [0.418, 10.198, 14.009], [9.501, 3.572, 12.562], [2.913, 2.988, 10.924], [3.788, 9.513, 8.256], [1.086, 4.467, 8.165], [6.609, 2.054, 5.604], [2.963, 7.455, 6.286], [3.821, 6.879, 10.345], [4.731, 3.863, 5.979], [7.729, 4.28, 10.853], [4.573, 5.517, 9.842], [4.02, 1.155, 5.45], [2.217, 6.947, 15.392], [1.761, 7.456, 16.835], [2.732, 8.189, 14.547], [8.201, 5.135, 7.285], [9.337, 1.757, 5.856], [6.716, 5.608, 6.716], [1.67, 3.459, 11.956], [8.079, 3.522, 7.313], [2.84, 0.066, 7.488], [6.01, 0.874, 8.478], [6.121, 6.071, 10.079], [5.057, 2.26, 6.136], [9.622, 5.495, 6.515], [0.135, 2.831, 11.696], [7.928, 3.313, 12.149], [3.342, 8.028, 7.763], [1.396, 0.926, 5.408], [5.08, 5.308, 6.704], [6.453, 0.724, 11.501], [6.18, 7.578, 14.042], [7.493, 1.018, 7.8], [3.247, 1.45, 11.412], [2.43, 3.043, 16.577], [1.676, 6.366, 6.303], [4.037, 4.174, 10.688], [7.902, 1.67, 16.134], [10.259, 3.082, 10.101], [4.261, 6.503, 5.906], [3.594, 9.665, 9.913], [8.346, 6.953, 11.133], [0.707, 5.04, 6.652], [0.165, 10.254, 12.446], [0.707, 1.94, 7.681], [3.279, 5.683, 15.39], [5.08, 1.998, 7.749], [6.953, 3.773, 13.352], [9.152, 4.609, 22.052], [5.678, 2.079, 19.752], [8.604, 3.181, 16.01], [3.9, 2.023, 23.158], [7.4, 2.023, 23.16], [3.943, 0.578, 14.978], [5.649, 5.972, 23.533], [0.274, 0.868, 19.385], [2.193, 7.363, 19.345], [7.329, 9.883, 17.908], [5.662, 7.358, 19.81], [2.038, 9.036, 17.988], [0.396, 8.746, 21.776], [9.153, 3.167, 23.582], [3.9, 8.745, 21.774], [7.402, 1.979, 17.725], [8.878, 5.567, 14.975], [3.904, 6.024, 21.574], [4.398, 1.784, 17.608], [9.067, 10.149, 19.968], [7.394, 8.744, 21.775], [9.144, 9.858, 22.06], [7.398, 6.025, 21.574], [9.145, 0.724, 23.532], [5.682, 4.845, 19.866], [0.519, 6.081, 19.48], [5.648, 9.862, 22.063], [7.404, 3.495, 21.766], [2.149, 3.165, 23.576], [9.272, 3.451, 18.213], [5.657, 4.201, 16.264], [5.66, 3.426, 18.259], [7.465, 4.576, 18.101], [0.4, 6.026, 21.573], [5.652, 4.612, 22.051], [5.648, 0.727, 23.539], [0.397, 7.268, 23.163], [5.669, 10.049, 19.901], [3.898, 7.27, 23.162], [3.944, 9.738, 17.995], [9.144, 8.413, 23.587], [3.85, 4.529, 18.121], [8.958, 8.656, 17.554], [2.218, 4.84, 19.95], [7.468, 6.124, 19.394], [0.398, 2.022, 23.156], [2.148, 5.97, 23.529], [3.902, 3.494, 21.764], [2.148, 0.723, 23.53], [0.396, 0.775, 21.573], [6.588, 1.685, 15.222], [7.424, 0.812, 19.481], [7.394, 7.269, 23.164], [6.156, 6.324, 15.112], [2.174, 3.739, 14.749], [2.148, 9.857, 22.058], [5.706, 8.638, 18.295], [3.936, 6.134, 19.431], [5.445, 8.81, 14.744], [10.487, 1.948, 17.731], [9.212, 4.913, 19.923], [9.462, 7.275, 18.976], [3.906, 0.775, 21.575], [2.148, 8.412, 23.585], [3.925, 0.878, 19.416], [7.283, 7.381, 17.778], [7.395, 0.775, 21.576], [0.4, 3.495, 21.762], [5.645, 8.416, 23.592], [2.152, 4.609, 22.051], [9.148, 5.972, 23.531], [5.651, 3.169, 23.577], [3.144, 1.349, 16.404], [0.567, 4.576, 18.08], [9.059, 2.181, 19.764], [4.569, 6.987, 17.536], [1.783, 0.214, 16.515], [7.306, 4.497, 15.158], [4.804, 5.779, 16.257], [10.011, 7.189, 13.204], [0.345, 0.783, 15.428], [3.827, 9.508, 12.405], [5.507, 1.058, 12.718], [5.004, 8.212, 11.25], [0.891, 2.305, 14.652], [2.23, 2.126, 19.26], [3.875, 3.051, 14.165], [7.74, 1.738, 11.726], [3.892, 9.446, 14.268], [0.141, 9.657, 18.137], [7.648, 8.001, 13.52], [5.118, 1.765, 14.234], [2.193, 3.664, 18.325]]}, "structure_after_r2SCAN": {"cell_angstrom": [10.5, 10.5, 29.0], "elements": "O O Si O O O O O O Si Si O Si Si Si O O O Si O O O Si O O O Si Si O O Si O O O Si O Si O O Si O O O O O Si O Si O Si Si O O Si Si Si O O O O O Si O O O O Si Si O O O O Hf O O Hf Hf O O Hf O O O Hf O O O O O O O O O Hf O O O Hf Hf O O Hf O Hf O O Hf O Hf O Hf O O O Hf O Hf Hf O O O O O Hf Hf O Hf Hf Hf Hf O O O O O O Hf O O O O Hf O O Al O O O O Sn Al O Al O O Sn O O O O Al O O Al Al", "tags": "011110111000001011111011111000010110111000100010011000110110111011010101211221211111222112112222112221111222212121111222221121121111112211222222111111111111111111111", "positions_angstrom": [[4.499, 5.243, 8.233], [2.259, 2.646, 9.495], [7.769, 5.667, 10.221], [9.346, 0.166, 15.611], [6.638, 9.393, 11.033], [5.368, 9.921, 8.063], [5.513, 6.899, 12.709], [0.151, 1.109, 11.89], [10.079, 7.655, 15.589], [0.792, 3.009, 8.884], [7.914, 2.068, 6.609], [8.447, 5.785, 8.742], [2.76, 0.124, 5.869], [0.438, 2.083, 6.099], [8.946, 7.76, 12.344], [2.792, 8.955, 5.455], [1.248, 5.79, 14.543], [9.514, 9.234, 11.992], [10.225, 6.48, 14.51], [2.623, 9.766, 19.39], [1.553, 9.655, 11.409], [0.823, 3.657, 5.714], [3.046, 10.198, 11.328], [5.94, 1.174, 10.018], [0.81, 10.002, 13.953], [9.585, 3.386, 12.548], [3.0, 2.848, 10.898], [3.788, 9.513, 8.256], [1.086, 4.467, 8.165], [6.609, 2.054, 5.604], [2.963, 7.455, 6.286], [3.887, 6.783, 10.384], [4.731, 3.863, 5.979], [7.862, 4.172, 10.797], [4.611, 5.421, 9.849], [4.02, 1.155, 5.45], [2.415, 6.524, 15.447], [1.834, 6.67, 16.964], [2.96, 8.028, 15.107], [8.201, 5.135, 7.285], [9.337, 1.757, 5.856], [6.716, 5.608, 6.716], [1.782, 3.318, 11.976], [8.079, 3.522, 7.313], [2.84, 0.066, 7.488], [6.01, 0.874, 8.478], [6.164, 5.923, 10.094], [5.057, 2.26, 6.136], [9.622, 5.495, 6.515], [0.246, 2.669, 11.713], [8.047, 3.125, 12.034], [3.342, 8.028, 7.763], [1.396, 0.926, 5.408], [5.08, 5.308, 6.704], [6.613, 0.54, 11.358], [6.368, 7.312, 14.027], [7.493, 1.018, 7.8], [3.313, 1.296, 11.351], [2.854, 2.772, 16.24], [1.676, 6.366, 6.303], [4.102, 4.053, 10.655], [8.215, 1.296, 15.766], [10.32, 3.001, 10.14], [4.261, 6.503, 5.906], [3.684, 9.559, 9.92], [8.375, 6.886, 11.089], [0.707, 5.04, 6.652], [0.344, 10.096, 12.445], [0.707, 1.94, 7.681], [3.505, 5.333, 15.192], [5.08, 1.998, 7.749], [7.068, 3.514, 13.244], [9.653, 4.198, 21.606], [6.162, 1.697, 19.414], [8.954, 2.785, 15.588], [4.402, 1.611, 22.712], [7.902, 1.612, 22.714], [4.233, 0.403, 14.778], [6.151, 5.56, 23.087], [0.812, 0.476, 18.898], [2.734, 7.06, 19.158], [7.727, 9.566, 17.5], [6.157, 6.989, 19.378], [2.561, 8.588, 17.589], [0.898, 8.334, 21.33], [9.654, 2.756, 23.136], [4.401, 8.334, 21.327], [7.797, 1.667, 17.372], [9.208, 5.319, 14.82], [4.406, 5.612, 21.128], [4.818, 1.507, 17.318], [9.524, 9.721, 19.466], [7.896, 8.332, 21.329], [9.646, 9.446, 21.613], [7.9, 5.614, 21.128], [9.647, 0.312, 23.086], [6.188, 4.462, 19.439], [1.028, 5.773, 18.953], [6.149, 9.45, 21.616], [7.906, 3.083, 21.32], [2.651, 2.753, 23.13], [9.719, 3.078, 17.763], [5.956, 3.733, 15.918], [6.139, 3.048, 17.925], [7.941, 4.278, 17.55], [0.902, 5.614, 21.127], [6.154, 4.2, 21.605], [6.15, 0.315, 23.093], [0.898, 6.857, 22.716], [6.132, 9.664, 19.473], [4.4, 6.858, 22.716], [4.423, 9.408, 17.582], [9.646, 8.002, 23.141], [4.326, 4.281, 17.678], [9.382, 8.378, 17.3], [2.69, 4.466, 19.484], [7.978, 5.773, 18.96], [0.9, 1.61, 22.71], [2.65, 5.558, 23.083], [4.404, 3.082, 21.318], [2.65, 0.311, 23.083], [0.898, 0.363, 21.127], [6.874, 1.271, 14.923], [7.892, 0.442, 19.072], [7.896, 6.858, 22.717], [6.387, 5.976, 14.971], [2.438, 3.471, 14.402], [2.65, 9.445, 21.611], [6.149, 8.277, 17.85], [4.404, 5.835, 19.076], [5.633, 8.514, 14.792], [10.86, 1.488, 17.162], [9.683, 4.505, 19.447], [9.853, 6.906, 18.682], [4.408, 0.363, 21.129], [2.65, 8.001, 23.139], [4.413, 0.476, 19.027], [7.748, 7.047, 17.361], [7.897, 0.364, 21.13], [0.902, 3.083, 21.316], [6.147, 8.004, 23.145], [2.654, 4.197, 21.605], [9.65, 5.56, 23.085], [6.152, 2.758, 23.131], [3.494, 1.111, 16.204], [1.003, 4.144, 17.66], [9.602, 1.772, 19.289], [4.856, 6.713, 17.175], [2.213, -0.059, 16.381], [7.648, 4.243, 15.015], [5.006, 5.26, 16.114], [10.193, 6.94, 12.957], [0.654, 0.611, 15.424], [3.88, 9.262, 12.446], [5.657, 0.747, 12.567], [5.128, 8.087, 11.231], [1.144, 2.068, 14.469], [2.627, 1.754, 18.825], [4.123, 2.835, 13.761], [7.894, 1.562, 11.554], [4.084, 9.21, 14.34], [0.678, 9.193, 17.782], [7.828, 7.791, 13.518], [5.386, 1.594, 14.025], [2.66, 3.348, 17.962]]}, "run_times": ["melt and quench of 2 cells with the learned potential PET-MAD, 64 runs (165 atoms): 2,051 to 6,573 s each on 4 vCPUs (AMD EPYC, Intel Xeon).", "r²SCAN relaxation, 127 runs (165 atoms): 98 to 1,062 s each on 16 vCPUs (AMD EPYC, Intel Xeon).", "HSE06 single point, 3 runs (165 atoms): 389 to 684 s each on 16 vCPUs (AMD EPYC)."]}